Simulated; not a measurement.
{"material": "amorphous Zr₆₉Nb₂₁Ge₅Te₅ oxide", "nominal_atomic_percent": {"Ge": 1.61, "Nb": 6.76, "O": 67.79, "Te": 1.61, "Zr": 22.22}, "how_its_cells_were_made": "The learned potential PET-MAD-S 1.6 cooled 6 melts of about 100 atoms (starting temperature 3300 to 3700 K) at 72 to 82 K/ps, with its pressure corrected to DFT's, to 45% of their starting temperature, and then to 300 K in a few ps. VASP, in r²SCAN+rVV10 without spin, then relaxed each glass's atoms and volume at 0 K. Springs kept the hot anions from pairing. So fast a quench leaves more disorder than a real glass has, and the composition may really crystallise or unmix.", "cell": "Number 4 of 6. One cell's values scatter about the glass's.", "atoms_in_the_cell": {"Ge": 2, "Nb": 6, "O": 67, "Te": 2, "Zr": 22}, "structure": {"method": "A learned potential's quench, last relaxed in r²SCAN+rVV10 by our DFT code.", "cubic_cell_side_angstrom": 10.935, "positions_angstrom": {"Ge": [[1.47, 9.06, 5.97], [3.75, 1.37, 1.23]], "Nb": [[7.92, 10.83, 0.97], [8.35, 7.87, 9.28], [10.47, 0.76, 5.37], [1.3, 5.9, 6.87], [5.0, 9.62, 6.69], [5.36, 2.51, 6.9]], "O": [[8.96, 9.51, 8.72], [7.0, 6.59, 5.17], [4.3, 1.48, 10.26], [6.88, 0.12, 10.3], [0.45, 5.78, 3.16], [8.63, 2.16, 0.94], [8.81, 1.54, 8.72], [7.1, 6.45, 10.2], [2.77, 10.62, 9.48], [4.04, 8.73, 8.39], [3.2, 5.69, 6.89], [7.31, 0.67, 2.56], [2.73, 9.9, 3.1], [2.08, 1.35, 0.69], [10.64, 2.68, 5.91], [8.46, 6.53, 7.92], [6.64, 4.17, 2.56], [8.83, 5.03, 1.18], [5.18, 10.78, 5.01], [8.01, 9.57, 4.23], [5.32, 0.16, 8.07], [4.72, 5.49, 0.05], [9.81, 10.56, 0.64], [9.23, 1.21, 4.06], [0.34, 9.96, 4.99], [2.92, 4.5, 2.23], [0.3, 2.45, 10.01], [8.67, 6.86, 2.84], [4.88, 7.96, 5.95], [9.37, 4.17, 9.6], [7.48, 9.17, 1.5], [1.01, 9.36, 7.6], [8.74, 4.16, 4.37], [5.75, 5.87, 8.06], [5.28, 8.04, 3.05], [6.84, 4.07, 10.82], [6.05, 3.2, 8.62], [1.56, 1.3, 5.02], [6.45, 2.24, 4.13], [4.51, 10.71, 1.17], [1.75, 4.37, 5.02], [3.59, 1.73, 3.0], [6.51, 8.65, 9.12], [0.91, 6.97, 8.24], [8.5, 3.97, 7.24], [1.02, 1.54, 7.77], [4.68, 8.53, 0.06], [1.31, 9.11, 0.16], [4.36, 5.21, 4.3], [0.5, 5.26, 0.54], [3.03, 9.96, 6.03], [9.13, 0.22, 6.46], [10.81, 8.52, 2.31], [2.9, 6.9, 9.88], [6.88, 9.8, 6.54], [2.71, 7.09, 1.91], [6.91, 1.48, 6.64], [1.75, 7.41, 5.4], [10.37, 3.16, 2.53], [10.47, 5.72, 5.81], [1.0, 4.18, 7.65], [2.86, 3.74, 10.24], [3.98, 2.38, 5.41], [4.91, 2.78, 1.34], [5.95, 4.06, 6.12], [9.49, 7.51, 10.72], [3.54, 2.5, 7.88]], "Te": [[6.97, 5.52, 1.16], [0.49, 10.1, 1.55]], "Zr": [[7.27, 0.33, 4.87], [10.18, 2.82, 8.17], [5.06, 5.97, 6.1], [4.83, 10.34, 9.94], [8.16, 2.68, 2.83], [2.2, 1.69, 9.53], [2.0, 8.69, 9.19], [7.24, 7.98, 3.53], [2.49, 5.87, 3.56], [3.25, 0.34, 4.4], [4.88, 3.35, 3.45], [4.89, 3.45, 10.31], [5.0, 7.1, 9.54], [2.05, 2.77, 6.42], [10.77, 4.16, 4.21], [8.5, 5.46, 5.91], [10.22, 6.71, 1.58], [7.65, 0.06, 8.21], [3.92, 8.75, 1.92], [10.19, 3.46, 0.44], [7.55, 4.74, 8.9], [2.54, 5.44, 0.37]]}}, "density": {"method": "The volume that VASP's r²SCAN+rVV10 gave after the learned potential's quench.", "known_error": "It was 4% from the measured density (root mean square) in 45 oxide glasses and dense films.", "g_per_cm3": 5.13}, "thermal_conductivity": {"method": "Calculated by the harmonic theory of Allen and Feldman, in r²SCAN+rVV10 without spin, by our plane-wave PAW DFT code. That relaxed the cell's atoms again at its volume, to 0.003 eV/Å, and found its force constants by perturbation theory, at 500 eV and Γ. They were interpolated to 4×4×4 wavevectors, with the long-ranged forces of the Born charges. A mode's diffusivity sums its couplings to the others by the heat flux, and we gave that sum's delta function a Gaussian's standard deviation of 1.1 meV, which is four spacings of the lower half of the modes. The modes have Bose–Einstein statistics, and the structure is frozen at every temperature. Anharmonicity, the long free paths of sound waves, any electrons' heat and a film's interfaces are left out.", "known_error": "It usually reads low, and it failed its check on films. For about 55 bulk oxide glasses at room temperature, it gave a median 0.8 of the measured value, and 0.65 to 1.1 for eight in ten. About a quarter of those were measured as diffusivities, which we multiplied by our own heat capacities. For 19 oxide and nitride films the median was 0.8 too, but that range was 0.5 to 1.6, and it predicted the changes between one laboratory's films no better than assuming none. In–Zn and In–Ga–Zn oxides read 0.45 to 0.75, and no oxide of Hf or Zr could be checked. Other temperatures are nearly unchecked, and the cold values can be much lower still, as Si₃N₄'s was at 100 K.", "at_300_k_w_per_m_k": 0.855, "along_x_y_and_z_at_300_k_w_per_m_k": [0.855, 0.844, 0.865], "by_temperature_w_per_m_k": {"100 K": 0.418, "150 K": 0.587, "200 K": 0.708, "250 K": 0.793, "300 K": 0.855, "400 K": 0.931, "500 K": 0.974, "600 K": 1.0}}, "dielectric_response": {"method": "Perturbation theory in r²SCAN+rVV10 by our DFT code, on a shifted 2×2×2 mesh, with the ions' part from the harmonic modes at Γ. One soft mode can dominate that part in a cell.", "known_error": "These weren't themselves checked against measurements. In 356 oxide cells both constants were a median 2% above those of a method in VASP, whose static constant erred by about 25% against measured oxides. That one was 1.6 to 1.8 times too high for five of nine films with much La or Zr, and only 0.4 to 0.6 of the four highest measured constants, those of Nb₂O₅, SrTa₂O₆, LaLuO₃ and a bismuth borate.", "electronic_dielectric_constant": 4.51, "static_dielectric_constant": 20.5, "mean_born_charges_e": {"Ge": 3.75, "Nb": 5.61, "O": -2.48, "Te": 4.46, "Zr": 5.28}}, "run_times": ["r²SCAN+rVV10 relaxation, perturbation theory with a field and Allen–Feldman sums in our DFT code (99 atoms): 573 s on 16 vCPUs (AMD EPYC)."]}